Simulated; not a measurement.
{"formula": "TiPt3", "space_group": "P6_3/mmc", "property": "optical response and colour of a metal", "method": {"name": "r²SCAN", "program": "dft", "known_error": "In our tests on 21 metals, its reflectance near 633 nm missed the measured one by 4 percentage points in the median, but by 19 to 28 in copper, TiN and AuAl₂, and in an earlier test by 38 in VN."}, "notes": ["The spectrum is that of independent particles, without local fields or spin–orbit coupling. The free electrons' damping isn't calculated, but taken as 0.1 eV. The transitions between bands are smeared by 0.1 eV, and their lifetimes, which would smooth peaks and dips, are left out.", "A reflectance is a flat surface's at normal incidence, and the colour is that of its mirror reflection in daylight. They and ε are means over polarisations. The film is free-standing and has that mean ε, and the sunlight is AM1.5G. The sphere is far smaller than the wavelength, and a value for a range is a mean over photon energy.", "The lowest plasmon is taken as the first energy at which ε₁ rises through zero with an ε₂ under 2, or under 5 if that zero is sharp.", "The remaining notes are on the crystal's structure and ground state.", "A crystal with this formula and space group has been made, but this one began from another, predicted structure, and needn't have the same arrangement of atoms."], "structure": {"cell": {"a": 5.568, "c": 4.489}, "sites": [["Ti", "2c", "1/3", "2/3", 0.25], ["Pt", "6h", 0.8327, 0.6654, 0.25]], "relaxed_in": "r²SCAN", "starting_structure": "a calculated one from the Materials Project"}, "values": {"unscreened_plasma_energy_of_free_electrons_eV": 1.86, "polarisation_of_plasmon_and_onset": "none, as they are those of the mean ε", "lowest_plasmon_eV": null, "interband_onset_eV": null, "reflectance_percent": {"450 nm": 62, "550 nm": 61, "633 nm": 61, "650 nm": 61}, "permittivity_at_633_nm": {"ε1": 17, "ε2": 42}, "interband_ε2": {"0.5 eV": 30, "0.75 eV": 39, "1 eV": 40, "1.25 eV": 36, "1.5 eV": 43, "2 eV": 42, "3 eV": 34, "5 eV": 7.9}, "colour_CIELAB": {"L*": 83, "a*": 1, "b*": 0, "C*": 1}, "sunlight_absorbed_by_an_opaque_piece_percent": 39, "daylight_through_a_10_nm_film_percent": 10, "width_of_hyperbolic_range_eV": 0.0, "absorption_of_a_small_sphere_in_water_um2_per_um3": {"400 to 700 nm": 7.0, "700 to 1350 nm": 2.3}, "mean_interband_ε2_from_800_to_2500_nm": 38}, "ground_state": {"method": "r²SCAN", "program": "dft", "energy_above_hull_meV_per_atom": 14, "magnetic_order": "none"}, "notes_on_the_results": {"notes": ["The free electrons' plasma energy is 1.86 eV (1.8 across c and 2.0 along c). The mean ε₁ first rises through zero at 0.21 eV, but with an ε₂ of 61 that is too damped to count as a plasmon. The mean ε has no plasmon up to 24 eV.", "Up to 8 eV, the mean ε₂ of the transitions between bands has local peaks of 41 at 0.9 eV, 43 at 1.5 eV and 42 at 2.0 eV. It is already over 1 at 0.3 eV, the lowest energy that is looked at, so no onset is given.", "The absorption of a small sphere of it in water has no strong, clear peak between 0.5 and 5 eV, but rises to 65 μm² per μm³ by 5 eV. The sphere's plasmon needs ε₁ near −3.5 and a small ε₂.", "From 2.55 eV to 2.94 eV, ε₁ is negative for one polarisation and positive for another, and that is the widest of several such stretches. But to count as hyperbolic it has to be larger in size than ε₂ in both, and no such range is 0.05 eV wide. Within that stretch it comes nearest at 2.74 eV, where ε is −3.3 + 32i across c and 3.9 + 34i along c.", "The remaining notes are on the crystal's structure and ground state.", "The crystal lies 14 meV per atom above another structure of this formula, one from the Materials Project in space group P-3m1."]}, "run_times": {"this_property": ["r²SCAN single point with independent-particle optics (8 atoms, 640 k-points, 146 bands, k·p interpolation between the k-points): 2.4 min on 4 vCPUs (Intel Xeon)."]}}